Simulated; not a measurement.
{"formula": "LaPt", "space_group": "Cmcm", "property": "phonon-limited electrical resistivity", "method": {"name": "Harmonic phonons and their coupling to the electrons by linear response in r²SCAN, without spin–orbit coupling, and then the Boltzmann equation, whose result our own script scales to the converged plasma energy", "program": "dft", "known_error": "In our tests it gave 0.35 to 1.6 times the measured resistivities of 37 compounds, and typically 0.85 times."}, "notes": ["The mesh of phonons stands for a supercell 11 Å wide. The electrons' smearing of 0.4 eV, with which the phonons were calculated, can hide a weak charge-density wave. For the sums over the Fermi surface, the phonons and their coupling were interpolated onto a much denser mesh.", "The resistivity that is given without an axis is the inverse of the conductivity's mean over directions, the mean free path is a mean too, and the plasma energy a root mean square.", "Spin–orbit coupling is left out, which may matter with Pt.", "In our tests on 20 superconductors, λ in r²SCAN was typically 1.5 times the value inferred from experiment."], "caution": "Some of these results are doubtful; see the notes after them.", "values": {"resistivity_300K_microohm_cm": 18, "resistivity_by_axis_300K_microohm_cm": {"a": 19, "b": 25, "c": 14}, "resistivity_rise_300K_percent_per_K": 0.34, "resistivity_77K_microohm_cm": 4.0, "resistivity_of_8nm_wire_along_best_of_three_axes_300K_microohm_cm": 22, "current_weighted_mean_free_path_300K_nm": 6.5, "drude_lifetime_300K_fs": 9.4, "electronic_thermal_conductivity_by_wiedemann_franz_300K_W_per_m_K": 40, "plasma_energy_eV": 5.3, "plasma_energy_by_axis_eV": {"a": 5.2, "b": 4.6, "c": 6.1}, "root_mean_square_fermi_speed_1e6_m_per_s": 0.62, "states_of_both_spins_at_fermi_level_per_eV_per_atom": 0.72, "electron_phonon_coupling_lambda": 0.45, "transport_electron_phonon_coupling": 0.43, "phonon_energy_below_which_half_of_the_transport_coupling_lies_meV": 9.0, "phonon_energy_below_which_half_of_the_resistivity_at_77K_lies_meV": 8.2}, "structure": {"cell": {"a": 3.987, "b": 11.176, "c": 4.541}, "sites": [["La", "4c", 0, 0.1352, 0.25], ["Pt", "4c", 0, 0.4081, 0.25]], "relaxed_in": "r²SCAN", "starting_structure": "a calculated one from the Materials Project"}, "ground_state": {"method": "r²SCAN", "program": "dft", "energy_above_hull_meV_per_atom": 0, "magnetic_order": "none"}, "notes_on_the_results": {"notes": ["In μΩ cm, the resistivity is 1207 times the transport coupling, λ_tr, over the square of the plasma energy in eV, times 0.99 for how fully 300 K excites the phonons, and times 1.00 for the rest: the current favours the states that scatter least, and the bands change within kT of the Fermi level. The rise with temperature and the value at 77 K are by Ziman's formula, which at 77 K lay 10 to 80% above the full Boltzmann equation in our tests.", "The wire is a square one along c, the best of three directions at right angles, whose walls scatter every electron diffusely. Wires in other directions may differ: in our two tests on cubic metals, they gave up to 7% more in NiAl, and about twice as much in ReO₃.", "The mean free path isn't scaled to the converged plasma energy, and its convergence with the mesh for the Fermi surface wasn't checked. With an eighth of the points on the mesh for the Fermi surface, the resistivity comes out within 1%, and the wire's differs by under 1%. The full mesh's density of states is within 3% of the converged one. The phonons' own mesh wasn't refined. The phonons were calculated directly at none of the wavevectors that would double the primitive cell, so an instability there could be missed."]}, "run_times": {"this_property": ["r²SCAN single point (4 atoms, 100 k-points): 3 s on 4 vCPUs (AMD EPYC 9R45).", "r²SCAN relaxation, 2 runs (4 atoms, 4 steps): 12 s (420 k-points) and 22 s (2,112 k-points) on 4 vCPUs.", "r²SCAN DFPT electron–phonon coupling with its ground state, Boltzmann resistivity and Eliashberg equations (4 atoms, 405 k-points, 15-point q-mesh, 7,680-point fine k- and q-mesh): 13 min on 60 vCPUs (AMD EPYC).", "Together these used 13 vCPU-hours."]}}